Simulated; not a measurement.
{"formula": "C7H6Cl2O3S", "space_group": "P-1", "property": "Bader charges", "method": {"name": "r²SCAN+rVV10, with Bader's analysis of the density", "program": "our DFT code", "known_error": "In our tests on over 100 crystals, our DFT code's and VASP's mean charges of an element differed by 0.01 e in the median, and by about 0.3 e at most, in perchlorates, where our DFT code's match a calculation with all the electrons."}, "notes": ["Sites are numbered by element in the order of the structure's list, and are given only where an element's atoms differ by 0.05 e or more.", "A Bader charge is not an oxidation state: in a salt it's usually smaller, and in an alloy it also counts how the atoms share the space.", "Our own script averages the atoms' charges, and gives any maximum of the density on a bond between two like atoms of a non-metal or metalloid to those atoms.", "The remaining notes are on the crystal's structure and ground state.", "In a crystal of molecules, the gap in r²SCAN+rVV10 was typically 35 to 45% narrower than by G₀W₀ in our tests."], "structure": {"cell": {"a": 6.084, "b": 8.031, "c": 10.243, "alpha": 74.56, "beta": 77.97, "gamma": 71.21}, "sites": [["C", "2i", 0.0438, 0.4912, 0.2312], ["C", "2i", 0.107, 0.622, 0.1015], ["C", "2i", 0.1101, 0.1696, 0.3598], ["C", "2i", 0.1256, 0.5915, 0.3159], ["C", "2i", 0.1531, 0.7408, 0.1835], ["C", "2i", 0.2026, 0.2989, 0.2414], ["C", "2i", 0.4442, 0.303, 0.2586], ["H", "2i", 0.0013, 0.3548, 0.6028], ["H", "2i", 0.1426, 0.5008, 0.7472], ["H", "2i", 0.192, 0.9286, 0.4669], ["H", "2i", 0.2126, 0.2511, 0.1489], ["H", "2i", 0.4455, 0.8294, 0.6998], ["H", "2i", 0.4648, 0.64, 0.838], ["O", "2i", 0.0921, 0.7907, 0.5816], ["O", "2i", 0.1362, 0.6264, 0.9819], ["O", "2i", 0.2639, 0.0136, 0.3908], ["S", "2i", 0.3874, 0.4429, 0.3823], ["Cl", "2i", 0.0875, 0.0608, 0.8149], ["Cl", "2i", 0.4218, 0.7937, 0.1289]], "relaxed_in": "r²SCAN+rVV10", "starting_structure": "a measured one from the Crystallography Open Database"}, "values": {"mean_charges_e": {"C": 0.41, "H": 0.19, "O": -1.22, "S": 0.07, "Cl": -0.21}, "charges_of_unlike_sites_e": {"C1": -0.02, "C2": 1.13, "C3": 1.68, "C4": -0.1, "C5": 0.22, "C6": 0.04, "C7": -0.11, "H1": 0.11, "H2": 0.13, "H3": 0.66, "H4": 0.1, "H5": 0.09, "H6": 0.08, "O1": -1.25, "O2": -1.18, "O3": -1.23}, "mean_basin_volumes_Å3": {"C": 7.2, "H": 5.3, "O": 17.6, "S": 26.1, "Cl": 30.7}}, "ground_state": {"method": "r²SCAN+rVV10", "program": "our DFT code", "energy_above_hull_meV_per_atom": 278, "magnetic_order": "none"}, "run_times": {"this_property": ["Our DFT code, r²SCAN+rVV10 single point with Bader charges (38 atoms, 90 k-points): 22 s on 16 vCPUs (AMD EPYC)."]}}